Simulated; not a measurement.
{"formula": "Sr2Pd4InSn", "space_group": "P-3m1", "property": "plasma frequency and Fermi velocity", "method": {"name": "r²SCAN", "program": "The DFT code and BoltzTraP2 26.3.1", "known_error": "In our tests on 28 metals, its plasma frequencies missed the measured ones by 13% in the median and were mostly too high, most of all in the magnets Fe and FeSn, at 1.7 and 2.6 times the measured."}, "notes": ["BoltzTraP2 interpolated the bands from 2234 irreducible k-points. The sums over the Fermi surface are at 300 K, without spin–orbit coupling. The plasma frequency is Drude's, unscreened. All electrons are taken to have one mean free path λ, which isn't calculated. Correlations that make electrons heavier are left out."], "structure": {"cell": {"a": 4.605, "c": 10.422}, "sites": [["Sr", "2d", "1/3", "2/3", 0.25], ["Pd", "2d", "1/3", "2/3", 0.5487], ["Pd", "2d", "1/3", "2/3", 0.951], ["In", "1a", 0, 0, 0], ["Sn", "1b", 0, 0, 0.5]], "relaxed_in": "r²SCAN", "starting_structure": "a calculated one from the Open Quantum Materials Database"}, "values": {"plasma_frequency_eV": 5.57, "rms_fermi_velocity_1e5_m_per_s": 7.81, "resistivity_times_mean_free_path_1e-16_ohm_m2": 13.0, "lowest_plasma_frequency_eV": 2.63, "highest_plasma_frequency_eV": 6.57, "resistivity_times_mean_free_path_along_best_axis_1e-16_ohm_m2": 9.7, "resistivity_times_mean_free_path_along_worst_axis_1e-16_ohm_m2": 41.3}, "ground_state": {"method": "r²SCAN", "program": "dft", "energy_above_hull_meV_per_atom": 21, "magnetic_order": "none"}, "notes_on_the_results": {"notes": ["The plasma frequency is 6.57 eV in the ab plane and 2.63 along c, with a root mean square of 5.57. On their own k-mesh, these sums have 0.47 states per eV and atom at the Fermi level.", "The resistivity times λ is 9.70 × 10⁻¹⁶ Ω m² in the ab plane and 41.3 along c, with a harmonic mean of 13.0."]}, "run_times": {"this_property": ["r²SCAN single point with band energies, 2 runs (8 atoms, 243 k-points): 18 s (bands at 58 k-points) and 25 s (bands at 119 k-points) on 4 vCPUs (AMD EPYC).", "r²SCAN single point with band energies, 8 runs (8 atoms, 243 k-points): from 11 s (bands at 303 k-points) to 38 s (bands at 320 k-points) on 16 vCPUs, summing to 2.5 min.", "BoltzTraP2, band interpolation and Boltzmann transport, 5 runs (8 atoms, 5 bands): from 6 s (119 irreducible k-points) to 44 s (2,234 irreducible k-points) on 4 vCPUs (AMD EPYC), summing to 78 s.", "Together these used 48 vCPU-minutes."]}}